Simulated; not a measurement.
{"formula": "LaYSe3", "space_group": "Pnma", "property": "effective masses", "method": {"name": "r²SCAN+rVV10 without spin–orbit coupling or phonons, as the bare bands' conductivity masses, averaged over each edge's carriers at 300 K", "program": "The DFT code and BoltzTraP2 26.3.1", "known_error": "In our tests against HSE06 with spin–orbit coupling, r²SCAN's mean masses were 8% off for the electrons of 12 semiconductors and 13% off for the holes of nine, which were mostly too light."}, "notes": ["A carrier's mass is the harmonic mean over directions.", "The distance to the next band is the least at one k-point, among the states within 0.1 eV of the edge.", "Coordinates of k are in the reciprocal axes of the conventional cell."], "caution": "Some of these results are doubtful; see the notes after them.", "values": {"electron_mass_mₑ": 0.44, "electron_masses_by_direction_mₑ": {"along b": 0.4, "along c": 0.44, "along a": 0.48}, "electron_density_of_states_mass_mₑ": 0.43, "effective_density_of_conduction_states_at_300_K_per_cm3": 7.1e+18, "conduction_bottom_at": "Γ", "distance_to_the_next_conduction_band_eV": 0.45, "hole_mass_mₑ": 0.85, "hole_masses_by_direction_mₑ": {"along a": 0.65, "along b": 0.87, "along c": 1.2}, "hole_density_of_states_mass_mₑ": 1.7, "effective_density_of_valence_states_at_300_K_per_cm3": 5.5e+19, "valence_top_at": "near k = (0.42, 0, 0)", "distance_to_the_next_valence_band_eV": 0.0}, "structure": {"cell": {"a": 7.782, "b": 4.198, "c": 16.047}, "sites": [["La", "4c", 0.1396, 0.25, 0.2001], ["Y", "4c", 0.272, 0.25, 0.9567], ["Se", "4c", 0.0099, 0.25, 0.3951], ["Se", "4c", 0.1526, 0.25, 0.7846], ["Se", "4c", 0.3742, 0.25, 0.5602]], "relaxed_in": "r²SCAN+rVV10", "starting_structure": "a calculated one from the Alexandria database"}, "ground_state": {"method": "r²SCAN+rVV10", "program": "dft", "energy_above_hull_meV_per_atom": 3, "magnetic_order": "none"}, "notes_on_the_results": {"notes": ["With spin–orbit coupling the valence top is at Γ, so the holes' masses may differ from these.", "The remaining notes are on the crystal's structure and ground state.", "At its size, the gap in r²SCAN+rVV10 is typically 20 to 40% too narrow, by our tests, and can be under half the real one."]}, "run_times": {"this_property": ["r²SCAN+rVV10 single point with band energies, 6 runs (20 atoms, 40 k-points): from 14 s (bands at 30 k-points) to 94 s (bands at 320 k-points) on 16 vCPUs (AMD EPYC), summing to 6.3 min.", "BoltzTraP2, band interpolation and Boltzmann transport (20 atoms, 6 bands, 597 irreducible k-points): 11 s on 4 vCPUs (AMD EPYC).", "Together these used 1.7 vCPU-hours."]}}